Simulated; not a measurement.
{"formula": "Au2S", "space_group": "Cmcm", "property": "band gap under pressure", "method": {"name": "r²SCAN, from cells of slightly less and more volume with the shape and atoms relaxed, at 0 K", "program": "dft", "known_error": "In our tests of r²SCAN on nine mostly stiff crystals without moments, the gap's dE/d ln V was on average 1.0 eV from the measured one and its dE/dP 7 meV per GPa, though a soft crystal's error per GPa can be many times that."}, "notes": ["The slopes leave out spin–orbit coupling, which can change them."], "caution": "The crystal's structure or ground state is in some doubt; see the notes after the results.", "structure": {"cell": {"a": 4.496, "b": 8.749, "c": 7.28}, "sites": [["Au", "4a", 0, 0, 0], ["Au", "4c", 0, 0.2606, 0.25], ["S", "4c", 0, 0.8361, 0.25]], "relaxed_in": "r²SCAN", "starting_structure": "a calculated one from the Alexandria database"}, "values": {"gap_slope_with_pressure_meV_per_GPa": -33.8, "gap_slope_with_log_volume_eV": 2.1, "least_direct_gap_slope_with_log_volume_eV": 1.82, "hydrostatic_bulk_modulus_GPa": 62.3}, "measured": ["Measured on Au2S (cubic cuprite-type, Pn-3m): bulk modulus 16.4 GPa (powder, 300 K, diamond-anvil cell synchrotron XRD).", "Measured on Au2S (cubic cuprite-type, Pn-3m): bulk modulus 18.6 GPa (powder, 300 K, diamond-anvil cell synchrotron XRD)."], "ground_state": {"method": "r²SCAN", "program": "dft", "energy_above_hull_meV_per_atom": 78, "band_gap_eV": 0.46, "band_gap_with_spin_orbit_eV": 0.41, "magnetic_order": "none"}, "notes_on_the_results": {"notes": ["With 2% less and more volume (steps of 0.02 in ln V), and the shape and atoms relaxed, the pressure changes by +1.32 and −1.17 GPa, which is a bulk modulus of 62.3 GPa. Each 1% of volume changes a by 0.14%, b by 0.45% and c by 0.41%.", "The r²SCAN gap changes by −41 meV when squeezed and by +43 meV when stretched, so dE/d ln V is 2.10 eV and dE/dP is −33.8 meV per GPa.", "The least direct gap changes by −35 meV when squeezed and by +38 meV when stretched, so its dE/d ln V is 1.82 eV and its dE/dP is −29.2 meV per GPa.", "The remaining notes are on the crystal's structure and ground state.", "The crystal lies 78 meV per atom above another structure of this formula, a measured one (COD 1510461) in space group Pn-3m.", "In r²SCAN, a gap as narrow as this crystal's is often half the real one, or less."]}, "run_times": {"this_property": ["r²SCAN relaxation in a fixed cell, 6 runs (6 atoms, 320 k-points): from 5 s (1 step) to 9 s (3 steps) on 16 vCPUs, summing to 40 s.", "r²SCAN single point with band energies, 3 runs (6 atoms, 180 k-points): from 15 s (bands at 38 k-points) to 16 s (bands at 52 k-points) on 4 vCPUs (Intel Xeon), summing to 46 s.", "Together these used 14 vCPU-minutes."]}}